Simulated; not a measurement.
{"formula": "Na4LiVCl8", "space_group": "Cmmm", "property": "relaxed structure and formation energy", "method": {"name": "r²SCAN+U (U = 1 eV on V)", "program": "dft", "known_error": "On oxides and halides with a U in our tests, it missed measured formation enthalpies by 0.03 eV per atom and volumes by 1% on average. Its competing phases and elements may have used any of our builds. Put on one zero, their energies agreed within 0.13 meV per atom in nine of ten, but about one magnetic run in fifty ended in another state."}, "notes": ["A learned potential took the relaxation's first steps, and DFT finished it. No distortion of lower symmetry was looked for, except any that an order of spins or orbitals brings, so the crystal may be unstable against one.", "The hull is built from a list of measured and predicted phases of these elements, in the same method. Most of those were relaxed by a learned potential and then loosely by DFT, which in a few left the potential's cell as it was.", "The energies of the metals with a U, and of O₂, F₂ and Cl₂, each have a shift that is fitted to measured formation enthalpies.", "A label such as Cl1 counts that element's sites, in the structure's order.", "The formation energy is relative to bcc Na, bcc Li, V's fitted energy and Cl₂'s fitted energy.", "Our list of phases has no other structure of this formula, so none was compared.", "In our tests on five chlorides and bromides, the gap in r²SCAN with a U was up to 1.5 eV too narrow.", "r²SCAN+U can choose the wrong magnetic order, or give one to a crystal that really has none."], "caution": "Some of these results are doubtful; see the notes after them.", "structure": {"cell": {"a": 7.882, "b": 11.053, "c": 7.697}, "sites": [["Na", "8m", 0.25, 0.25, 0.2434], ["Li", "2a", 0, 0, 0], ["V", "2d", 0, 0, 0.5], ["Cl", "4i", 0, 0.2247, 0], ["Cl", "4j", 0, 0.2226, 0.5], ["Cl", "8o", 0.2133, 0, 0.2796]], "relaxed_in": "r²SCAN+U (U = 1 eV on V)", "before_relaxation": {"source": "a calculated one, made by putting other elements into a structure from the Materials Project or the Crystallography Open Database and relaxing it with the learned potential PET-OMat", "space_group": "Cmmm", "cell": {"a": 7.941, "b": 11.169, "c": 7.885}, "sites": [["Na", "8m", 0.25, 0.25, 0.2433], ["Li", "2a", 0, 0, 0], ["V", "2d", 0, 0, 0.5], ["Cl", "4i", 0, 0.2206, 0], ["Cl", "4j", 0, 0.2193, 0.5], ["Cl", "8o", 0.2122, 0, 0.2834]]}}, "values": {"formation_energy_eV_per_atom": -1.911, "energy_above_hull_meV_per_atom": 3, "band_gap_eV": 1.67, "gap_is_direct": true, "least_direct_gap_eV": 1.67, "density_g_per_cm3": 2.15, "volume_Å3_per_atom": 23.95, "magnetic_order": "ferromagnetic", "kind_of_order_is_decided_in_this_method": false, "net_moment_μB_per_formula_unit": 2.0, "dimensions_of_bonding": 3, "is_polar": false, "nearest_neighbours_Å": {"V–Cl": 2.39, "Li–Cl": 2.48, "Na–Cl": 2.73}, "neighbours": {"Na": "6 Cl (2 at 2.73, 2 at 2.79 and 2 at 2.81 Å) [NaCl₆ octahedron, angles 76 to 104°]", "Li": "6 Cl (2 at 2.48 and 4 at 2.73 Å) [LiCl₆ octahedron, angles 76 to 104°]", "V": "6 Cl (4 at 2.39 and 2 at 2.46 Å) [VCl₆ octahedron]", "Cl1": "1 Li at 2.48 Å and 4 Na at 2.73 Å", "Cl2": "1 V at 2.46 Å and 4 Na at 2.81 Å", "Cl3": "1 V at 2.39 Å, 1 Li at 2.73 Å and 2 Na at 2.79 Å"}, "shortest_distances_of_other_pairs_Å": {"Na–Na": 3.75, "Li–V": 3.85, "Na–Li": 3.88, "Na–V": 3.93}, "lowest_mixture_of_other_formulas": [{"formula": "Na3VCl6", "space_group": "P-31c", "share_of_atoms": 0.571, "formation_energy_eV_per_atom": -1.85, "structure_is_by_analogy": true}, {"formula": "NaCl", "space_group": "Fm-3m", "share_of_atoms": 0.229, "formation_energy_eV_per_atom": -2.086, "structure_is_from": "the Materials Project"}, {"formula": "Li5VCl8", "space_group": "Cmmm", "share_of_atoms": 0.2, "formation_energy_eV_per_atom": -1.901, "structure_is_by_analogy": true}], "energy_above_that_mixture_meV_per_atom": 3}, "notes_on_the_results": {"notes": ["Another state ties with parallel spins, which are shown by convention.", "The lowest orders that were compared lie within 1 meV per magnetic atom of each other, so in this method the crystal would order only below about 10 K, if at all, unless other pairs of spins couple more strongly.", "Through its 6 Cl, Na shares edges with 4 Na, 2 Li and 2 V, and corners with 6 Na (Na–Cl–Na 163 to 168°). Through its 6 Cl, Li shares edges with 8 Na and 2 V. Through its 6 Cl, V shares edges with 8 Na and 2 Li.", "The magnetic order is undecided, since the lowest states are too close to rank with confidence.", "The gap depends on the order: in r²SCAN+U and on the same k-points, another state, with opposed spins and no net moment, has a gap that is 0.07 eV wider.", "Occupations of the d shells' natural orbitals, out of 1 for each spin, with U = 1 eV on V: V, majority 0.99 × 2, 0.34, 0.24, 0.13 and minority 0.25, 0.21, 0.09, 0.06 × 2.", "The electrons with a U may settle in several states, and this is the lowest that a search found in this cell.", "The band gap is direct, at Γ. Both edges of the gap belong to the majority spin. The conduction bands are as low at the zone-boundary point k = (0, 1, 0), to within 0.01 eV. Here k is in the reciprocal axes of the conventional cell."]}, "run_times": {"relaxation_and_ground_state": ["The learned potential PET-OMat, first guess at the structure, which DFT may not use (14 atoms): 8 s on 4 vCPUs (AMD EPYC).", "r²SCAN+U single point, 10 runs: from 9 s (14 atoms, 16 k-points, spin-polarised, light settings) to 50 s (28 atoms, 16 k-points, spin-polarised, light settings) on 4 vCPUs (Intel Xeon), summing to 4.5 min.", "r²SCAN+U single point, 5 runs (spin-polarised): from 7 s (28 atoms, 18 k-points, light settings) to 19 s (28 atoms, 72 k-points) on 16 vCPUs (Intel Xeon), summing to 67 s.", "r²SCAN+U search for the lowest filling of the orbitals, 2 runs (14 atoms, 8 k-points, spin-polarised, light settings): 12 to 85 s each on 4 vCPUs (Intel Xeon).", "r²SCAN+U relaxation (14 atoms, 36 k-points, spin-polarised, 5 steps): 17 s on 16 vCPUs (Intel Xeon).", "r²SCAN+U single point with band energies, 2 runs (14 atoms, 144 k-points, spin-polarised): 11 s (bands at 8 k-points) and 25 s (bands at 55 k-points) on 16 vCPUs (Intel Xeon).", "Together these used 57 vCPU-minutes."]}}